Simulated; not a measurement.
{"formula": "FeSn2", "space_group": "Fddd", "property": "Bader charges", "method": {"name": "r²SCAN, with Bader's analysis of the density", "program": "our DFT code", "known_error": "In our tests on over 100 crystals, our DFT code's and VASP's mean charges of an element differed by 0.01 e in the median, and by about 0.3 e at most, in perchlorates, where our DFT code's match a calculation with all the electrons."}, "notes": ["A Bader charge is not an oxidation state: in a salt it's usually smaller, and in an alloy it also counts how the atoms share the space.", "Our own script averages the atoms' charges, and gives any maximum of the density on a bond between two like atoms of a non-metal or metalloid to those atoms.", "Electrons between the atoms, as in an electride, count as an atom's unless the density has a maximum there.", "The values leave out spin–orbit coupling.", "The remaining notes are on the crystal's structure and ground state.", "r²SCAN puts the magnetic metals Cr, Fe and Co too low in energy beside many of their compounds, so one that has been made can seem unstable, most of all where that element is among its competing phases. r²SCAN puts grey tin, the reference for Sn, about 0.1 eV per atom too far below white tin, the metal (against the real difference in Mehl et al., arXiv:2010.07168). So a metal's formation energy can be about 0.1 eV too high for each Sn atom, as our fit to measured intermetallics also finds, with a wide scatter. That changes its energy above the hull only where elemental Sn is a competing phase.", "r²SCAN can give a metal moments that are too large, or that the real one lacks, and can choose the wrong order."], "caution": "The crystal's structure or ground state is in some doubt; see the notes after the results.", "values": {"mean_charges_e": {"Fe": 0.02, "Sn": -0.01}, "mean_basin_volumes_Å3": {"Fe": 13.9, "Sn": 22.6}}, "structure": {"origin_choice": 2, "cell": {"a": 5.414, "b": 9.308, "c": 18.752}, "sites": [["Fe", "16g", 0.125, 0.125, 0.2511], ["Sn", "16f", 0.125, 0.2909, 0.125], ["Sn", "16g", 0.125, 0.125, 0.5443]], "relaxed_in": "r²SCAN", "starting_structure": "a calculated one from the Alexandria database"}, "ground_state": {"method": "r²SCAN", "program": "our DFT code", "energy_above_hull_meV_per_atom": 159, "magnetic_order": "ferromagnetic"}, "notes_on_the_results": {"notes": ["The remaining notes are on the crystal's structure and ground state.", "Another structure of this formula, a measured one (COD 8102963) in space group I4/mcm, lies 34 meV per atom below the crystal."]}, "run_times": {"this_property": ["Our DFT code, r²SCAN single point with Bader charges (12 atoms, 384 k-points, spin-polarised): 48 s on 16 vCPUs (AMD EPYC)."]}}